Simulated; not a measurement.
{"formula": "K3AuSe2", "space_group": "R-3c", "property": "band gap under pressure", "method": {"name": "r²SCAN+rVV10, from cells of slightly less and more volume with the shape and atoms relaxed, at 0 K", "program": "dft", "known_error": "In our tests of r²SCAN on nine mostly stiff crystals without moments, the gap's dE/d ln V was on average 1.0 eV from the measured one and its dE/dP 7 meV per GPa, though a soft crystal's error per GPa can be many times that."}, "notes": ["The slopes leave out spin–orbit coupling, which can change them.", "The remaining notes are on the crystal's structure and ground state.", "The gap in r²SCAN+rVV10 is typically 20 to 30% too narrow, by our tests.", "With spin–orbit coupling a gap in r²SCAN+rVV10 is usually too narrow, so it needn't be nearer the real one than the gap without."], "structure": {"cell": {"a": 8.836, "c": 18.083}, "sites": [["K", "18e", 0.2908, 0, 0.25], ["Au", "6b", 0, 0, 0], ["Se", "12c", 0, 0, 0.1344]], "relaxed_in": "r²SCAN+rVV10", "starting_structure": "a measured one from the Crystallography Open Database"}, "values": {"gap_slope_with_pressure_meV_per_GPa": 123, "gap_slope_with_log_volume_eV": -2.55, "least_direct_gap_slope_with_log_volume_eV": -2.3, "hydrostatic_bulk_modulus_GPa": 20.7}, "ground_state": {"method": "r²SCAN+rVV10", "program": "dft", "energy_above_hull_meV_per_atom": 0, "band_gap_eV": 2.53, "band_gap_with_spin_orbit_eV": 2.41, "magnetic_order": "none"}, "notes_on_the_results": {"notes": ["With 2% less and more volume (steps of 0.02 in ln V), and the shape and atoms relaxed, the pressure changes by +0.43 and −0.40 GPa, which is a bulk modulus of 20.7 GPa. Each 1% of volume changes a by 0.38% and c by 0.24%.", "The r²SCAN+rVV10 gap changes by +51 meV when squeezed and by −51 meV when stretched, so dE/d ln V is −2.55 eV and dE/dP is 123.4 meV per GPa.", "The least direct gap changes by +46 meV when squeezed and by −46 meV when stretched, so its dE/d ln V is −2.30 eV and its dE/dP is 111.0 meV per GPa."]}, "run_times": {"this_property": ["r²SCAN+rVV10 relaxation in a fixed cell, 5 runs (12 atoms, 98 k-points): from 8 s (2 steps) to 13 s (4 steps) on 16 vCPUs (AMD EPYC), summing to 51 s.", "r²SCAN+rVV10 single point with band energies, 3 runs (12 atoms, 3×3×3 k-mesh, bands at 25 k-points): 20 s each on 4 vCPUs (AMD EPYC), summing to 60 s.", "Together these used 18 vCPU-minutes."]}}